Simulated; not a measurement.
{"formula": "C10H22Br2N2", "space_group": "C2/c", "property": "band gap under pressure", "method": {"name": "r²SCAN+rVV10, from cells of slightly less and more volume with the shape and atoms relaxed, at 0 K", "program": "dft", "known_error": "In our tests of r²SCAN on nine mostly stiff crystals without moments, the gap's dE/d ln V was on average 1.0 eV from the measured one and its dE/dP 7 meV per GPa, though a soft crystal's error per GPa can be many times that."}, "notes": ["Its molecules, chains or layers are only weakly bound to one another, so the modulus, and any slope per GPa, is rough.", "The remaining notes are on the crystal's structure and ground state.", "In a crystal of molecules, the gap in r²SCAN+rVV10 was typically 35 to 45% narrower than by G₀W₀ in our tests."], "values": {"gap_slope_with_pressure_meV_per_GPa": 131, "gap_slope_with_log_volume_eV": -1.6, "least_direct_gap_slope_with_log_volume_eV": -1.68, "hydrostatic_bulk_modulus_GPa": 12.2}, "structure": {"cell": {"a": 11.428, "b": 10.609, "c": 11.473, "beta": 108.9}, "sites": [["C", "8f", 0.0114, 0.2286, 0.3196], ["C", "8f", 0.0362, 0.301, 0.953], ["C", "8f", 0.0658, 0.3487, 0.3883], ["C", "8f", 0.0852, 0.3338, 0.5256], ["C", "8f", 0.0941, 0.1849, 0.0256], ["H", "8f", 0.0022, 0.427, 0.3507], ["H", "8f", 0.0213, 0.2809, 0.8559], ["H", "8f", 0.0356, 0.1022, 0.9933], ["H", "8f", 0.0709, 0.1477, 0.3593], ["H", "8f", 0.101, 0.38, 0.9806], ["H", "8f", 0.125, 0.4198, 0.5751], ["H", "8f", 0.1519, 0.258, 0.5636], ["H", "8f", 0.1527, 0.3711, 0.3719], ["H", "8f", 0.1458, 0.1178, 0.2046], ["H", "8f", 0.1719, 0.2744, 0.1937], ["H", "8f", 0.1855, 0.1641, 0.0201], ["N", "8f", 0.1086, 0.2014, 0.1592], ["Br", "8f", 0.1843, 0.0764, 0.7671]], "relaxed_in": "r²SCAN+rVV10", "starting_structure": "a measured one from the Crystallography Open Database"}, "ground_state": {"method": "r²SCAN+rVV10", "program": "dft", "energy_above_hull_meV_per_atom": 85, "band_gap_eV": 5.37, "magnetic_order": "none"}, "notes_on_the_results": {"notes": ["With 2% less and more volume (steps of 0.02 in ln V), and the shape and atoms relaxed, the pressure changes by +0.27 and −0.22 GPa, which is a bulk modulus of 12.2 GPa. Each 1% of volume changes a by 0.52%, b by 0.07% and c by 0.33%, and the angles too.", "The r²SCAN+rVV10 gap changes by +32 meV when squeezed and by −32 meV when stretched, so dE/d ln V is −1.60 eV and dE/dP is 130.6 meV per GPa.", "The least direct gap changes by +34 meV when squeezed and by −33 meV when stretched, so its dE/d ln V is −1.68 eV and its dE/dP is 137.2 meV per GPa.", "The remaining notes are on the crystal's structure and ground state.", "Its volume ends 6% smaller than in the measured structure from which it began. The calculation leaves out thermal and zero-point expansion."]}, "run_times": {"this_property": ["r²SCAN+rVV10 relaxation in a fixed cell, 9 runs (72 atoms, 64 k-points): from 15 s to 45 s (both of those: 2 steps) on 16 vCPUs, summing to 3.7 min.", "r²SCAN+rVV10 single point with band energies, 3 runs (72 atoms): from 8 s (16 k-points, bands at 25 k-points) to 13 s (18 k-points, bands at 24 k-points) on 16 vCPUs, summing to 29 s.", "Together these used 66 vCPU-minutes."]}}